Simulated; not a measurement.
{"formula": "PbGdAgSe3", "space_group": "P2_1/m", "property": "Mössbauer parameters", "of": {"nucleus": "155Gd"}, "method": {"name": "r²SCAN+rVV10", "program": "dft", "known_error": "In our tests its isomer shifts missed 17 measured ones by 0.02 mm/s on average, of a range of 0.7."}, "notes": ["The parameters are for atoms at rest. Velocities are for the γ ray of 86.5 keV. The coupling is eQVzz, for the ground level's tabulated quadrupole moment Q of +1270 mb (Stone, IAEA, INDC(NDS)-0833, 2021).", "The isomer shift is against a source in SmPd₃, from the density at the nucleus by a straight line that is fitted to the measured shifts of 17 sites. Thirteen of those sites are in closely related silicides, and none is in an oxide. In our tests on three metals, Vzz was 0.4 to 1.6 times the measured one.", "Spin–orbit coupling is left out, which can move the gradients at and beside Pb and Gd. In our tests it moved some heavy elements' by next to nothing, and Bi's in Bi₂Se₃ by over half.", "The gradients are those of the magnetic state, whose order, uneven filling of the orbitals or slight distortion can give a site a gradient or an asymmetry that the structure's symmetry forbids.", "Where the asymmetry is near 1, the signs and Vzz's axis say little.", "The remaining notes are on the crystal's structure and ground state.", "The gap in r²SCAN+rVV10 is typically 20 to 30% too narrow, by our tests.", "With spin–orbit coupling a gap in r²SCAN+rVV10 is usually too narrow, so it needn't be nearer the real one than the gap without.", "r²SCAN+rVV10 can choose the wrong magnetic order, or give one to a crystal that really has none."], "structure": {"cell": {"a": 7.782, "b": 4.147, "c": 9.956, "beta": 105.32}, "sites": [["Ag", "2e", 0.0899, 0.25, 0.0876], ["Pb", "2e", 0.2624, 0.25, 0.7987], ["Gd", "2e", 0.6987, 0.25, 0.6588], ["Se", "2e", 0.0466, 0.25, 0.3403], ["Se", "2e", 0.5684, 0.25, 0.36], ["Se", "2e", 0.7087, 0.25, 0.9569]], "relaxed_in": "r²SCAN+rVV10", "starting_structure": "a calculated one from the Open Quantum Materials Database"}, "values": {"sites": {"Gd": {"isomer_shift_mm_per_s": 0.52, "quadrupole_coupling_mm_per_s": -1.31, "Vzz_1e21_V_per_m2": -2.97, "asymmetry": 0.85, "Vzz_axis": "along b"}}}, "ground_state": {"method": "r²SCAN+rVV10", "program": "dft", "energy_above_hull_meV_per_atom": 34, "magnetic_order": "antiferromagnetic"}, "notes_on_the_results": {"notes": ["No hyperfine field is given, since in our tests at Eu and Gd its contact part was 3 to 8 times the whole measured field."]}, "run_times": {"this_property": ["r²SCAN+rVV10 single point with electric field gradients (12 atoms, 120 k-points, spin-polarised): 1.8 min on 16 vCPUs (Intel Xeon)."]}}